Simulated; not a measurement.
{"formula": "Lu(SeO3)Cl", "space_group": "Pnma", "property": "spin–orbit splittings at the band edges", "method": {"name": "r²SCAN with spin–orbit coupling", "program": "dft", "known_error": "In our tests on 11 semiconductors with no atom heavier than tellurium, r²SCAN's split-off energies were typically 5% under the measured ones (in Carrier and Wei, arXiv:cond-mat/0403409), while its gaps are usually too narrow, and its spin splittings have had only one test against measurement (Sakano et al., arXiv:1205.3005)."}, "notes": ["The bands, and so the gap, were made self-consistent with spin–orbit coupling, with no atom moved.", "The crystal has an inversion, which with time reversal keeps every level twofold, so no band's spins are split.", "r²SCAN puts lutetium's filled 4f level too high, so it may form the valence top here or mix into it, where a real crystal's doesn't.", "Coordinates of k are in the reciprocal axes of the conventional cell.", "The remaining notes are on the crystal's structure and ground state.", "The gap in r²SCAN is typically 20 to 30% too narrow, by our tests."], "values": {"r²SCAN_gap_without_the_coupling_eV": 4.93, "r²SCAN_gap_with_the_coupling_eV": 4.9, "valence_top_at": "near k = (0.5, 0.12, 0)", "conduction_bottom_at": "near k = (0, 0.25, 0.17)", "valence_spin_splitting_meV": 0, "valence_spin_splitting_coefficient_α_eV_Å": 0, "conduction_spin_splitting_meV": 0, "conduction_spin_splitting_coefficient_α_eV_Å": 0}, "structure": {"cell": {"a": 7.217, "b": 6.826, "c": 8.655}, "sites": [["Lu", "4c", 0.1006, 0.25, 0.0395], ["Se", "4c", 0.2103, 0.25, 0.6345], ["Cl", "4c", 0.4314, 0.25, 0.1863], ["O", "4c", 0.2514, 0.25, 0.8247], ["O", "8d", 0.139, 0.5716, 0.0696]], "relaxed_in": "r²SCAN", "starting_structure": "a calculated one from the Materials Project"}, "ground_state": {"method": "r²SCAN", "program": "dft", "energy_above_hull_meV_per_atom": 0, "magnetic_order": "none"}, "notes_on_the_results": {"notes": ["Without the coupling, neither edge is a threefold level that lies clear of the other bands, so no split-off energy is given."]}, "run_times": {"this_property": ["r²SCAN+SOC single point with band energies (24 atoms, 24 k-points, with a search for the band edges over many further k-points): 38 s on 16 vCPUs (AMD EPYC)."]}}